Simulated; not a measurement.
{"formula": "K2Ca2AsP", "space_group": "P4mm", "property": "Bader charges", "method": {"name": "r²SCAN+rVV10, with Bader's analysis of the density", "program": "our DFT code", "known_error": "In our tests on over 100 crystals, our DFT code's and VASP's mean charges of an element differed by 0.01 e in the median, and by about 0.3 e at most, in perchlorates, where our DFT code's match a calculation with all the electrons."}, "notes": ["A Bader charge is not an oxidation state: in a salt it's usually smaller, and in an alloy it also counts how the atoms share the space.", "Our own script averages the atoms' charges, and gives any maximum of the density on a bond between two like atoms of a non-metal or metalloid to those atoms.", "The remaining notes are on the crystal's structure and ground state.", "The gap in r²SCAN+rVV10 is typically 20 to 30% too narrow, by our tests."], "values": {"mean_charges_e": {"K": 0.75, "Ca": 1.37, "As": -2.11, "P": -2.13}, "mean_basin_volumes_Å3": {"K": 25.8, "Ca": 15.6, "As": 55.1, "P": 52.8}}, "structure": {"cell": {"a": 5.028, "c": 7.541}, "sites": [["K", "1a", 0, 0, 0], ["K", "1b", 0.5, 0.5, 0.2468], ["Ca", "2c", 0.5, 0, 0.6295], ["As", "1a", 0, 0, 0.4303], ["P", "1b", 0.5, 0.5, 0.8143]], "relaxed_in": "r²SCAN+rVV10", "starting_structure": "a calculated one from the Open Quantum Materials Database"}, "ground_state": {"method": "r²SCAN+rVV10", "program": "our DFT code", "energy_above_hull_meV_per_atom": 1, "magnetic_order": "none"}, "run_times": {"this_property": ["Our DFT code, r²SCAN+rVV10 single point with Bader charges (6 atoms, 192 k-points): 17 s on 4 vCPUs (Intel Xeon)."]}}